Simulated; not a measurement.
{"formula": "CuInGa", "space_group": "F-43m", "property": "optical response and colour of a metal", "method": {"name": "r²SCAN", "program": "dft", "known_error": "In our tests on 21 metals, its reflectance near 633 nm missed the measured one by 4 percentage points in the median, but by 19 to 28 in copper, TiN and AuAl₂, and in an earlier test by 38 in VN."}, "notes": ["The spectrum is that of independent particles, without local fields or spin–orbit coupling. The free electrons' damping isn't calculated, but taken as 0.1 eV. The transitions between bands are smeared by 0.1 eV, and their lifetimes, which would smooth peaks and dips, are left out.", "A reflectance is a flat surface's at normal incidence, and the colour is that of its mirror reflection in daylight. They and ε are means over polarisations. The film is free-standing and has that mean ε, and the sunlight is AM1.5G. The sphere is far smaller than the wavelength, and a value for a range is a mean over photon energy. The dip is the lowest clear local minimum from 390 to 750 nm, and its place is only rough.", "r²SCAN puts the filled d bands of Cu too high, so any transitions from them begin too low, in a true metal by some tenths of an eV.", "The lowest plasmon is taken as the first energy at which ε₁ rises through zero with an ε₂ under 2, or under 5 if that zero is sharp. The strongest peak of energy loss can lie far higher. Over 8 eV ε₁ often grazes zero, so the plasmon can be many eV wide, and another zero could have counted. Its energy hasn't been tested against measurement."], "structure": {"cell": {"a": 6.044}, "sites": [["Cu", "4a", 0, 0, 0], ["In", "4c", 0.25, 0.25, 0.25], ["Ga", "4d", 0.75, 0.75, 0.75]], "relaxed_in": "r²SCAN", "starting_structure": "a calculated one from the Alexandria database"}, "values": {"unscreened_plasma_energy_of_free_electrons_eV": 8.7, "lowest_plasmon_eV": 12.94, "interband_onset_eV": null, "reflectance_percent": {"450 nm": 83, "550 nm": 78, "633 nm": 63, "650 nm": 59}, "permittivity_at_633_nm": {"ε1": 2.3, "ε2": 40}, "dip_in_reflectance": {"wavelength_nm": 690, "reflectance_percent": 53}, "interband_ε2": {"0.5 eV": 34, "0.75 eV": 36, "1 eV": 24, "1.25 eV": 14, "1.5 eV": 12, "2 eV": 43, "3 eV": 7.0, "5 eV": 5.0}, "colour_CIELAB": {"L*": 90, "a*": -6, "b*": -5, "C*": 8}, "sunlight_absorbed_by_an_opaque_piece_percent": 21, "daylight_through_a_10_nm_film_percent": 9, "absorption_of_a_small_sphere_in_water_um2_per_um3": {"400 to 700 nm": 6.9, "700 to 1350 nm": 3.9}, "mean_interband_ε2_from_800_to_2500_nm": 24}, "ground_state": {"method": "r²SCAN", "program": "dft", "energy_above_hull_meV_per_atom": 37, "magnetic_order": "none"}, "notes_on_the_results": {"notes": ["The mean ε₁ first rises through zero at 1.78 eV, but with an ε₂ of 19 that is too damped to count as a plasmon. The lowest zero that is sharp, or has little loss, is the plasmon at 12.94 eV.", "Up to 8 eV, the mean ε₂ of the transitions between bands has local peaks of 45 at 2.1 eV and 5.0 at 5.0 eV. It is already over 1 at 0.3 eV, the lowest energy that is looked at, so no onset is given. A clear window, in which it stays under 1 just above the plasmon, is looked for only where the plasmon lies under 5 eV.", "Between 0.5 and 5 eV, a small sphere of it in water absorbs with its most prominent peak at 1.72 eV, where its cross-section for each volume is 11 μm² per μm³ and ε is −5.2 + 16i. By 5 eV that cross-section has risen further, to 105. The sphere's plasmon needs ε₁ near −3.5 and a small ε₂."]}, "run_times": {"this_property": ["r²SCAN single point with independent-particle optics (3 atoms, 10×10×10 k-mesh, 41 bands, k·p interpolation between the k-points): 22 s on 4 vCPUs (Intel Xeon)."]}}